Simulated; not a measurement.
{"formula": "CaCu4Al8", "space_group": "I4/mmm", "property": "Raman spectrum", "method": {"name": "harmonic modes at Γ, from force constants by perturbation theory in r²SCAN", "program": "The DFT code, with our own scripts for the modes and their symmetries", "known_error": "In our tests on 8 metals, half of 23 measured Raman lines were met within 2.1%, but three were 13 to 15% off."}, "notes": ["The lines' areas aren't calculated.", "The k-points can move a metal's low modes far: in our tests a denser mesh raised one by half in one metal, and made a large imaginary one real in another."], "caution": "Some of these results are doubtful; see the notes after them.", "structure": {"cell": {"a": 8.775, "c": 5.097}, "sites": [["Ca", "2a", 0, 0, 0], ["Cu", "8f", 0.25, 0.25, 0.25], ["Al", "8i", 0.3482, 0, 0], ["Al", "8j", 0.2794, 0.5, 0]], "relaxed_in": "r²SCAN", "starting_structure": "a calculated one from the Materials Project"}, "values": {"lines_allowed_by_symmetry": 8, "strongest_line_cm-1": null, "strongest_line_percent_of_area": null, "strongest_line_efficiency_1e-9_per_cm_per_sr": null, "total_efficiency_1e-9_per_cm_per_sr": null, "lines": [{"frequency_cm-1": 162, "symmetry": "Eg", "kinetic_energy_and_motion": "Al 100%"}, {"frequency_cm-1": 179, "symmetry": "B1g", "kinetic_energy_and_motion": "Al 100%"}, {"frequency_cm-1": 248, "symmetry": "B2g", "kinetic_energy_and_motion": "Al 100%"}, {"frequency_cm-1": 293, "symmetry": "A1g", "kinetic_energy_and_motion": "Al 100%"}, {"frequency_cm-1": 314, "symmetry": "Eg", "kinetic_energy_and_motion": "Al 100%"}, {"frequency_cm-1": 342, "symmetry": "B1g", "kinetic_energy_and_motion": "Al 100%"}, {"frequency_cm-1": 356, "symmetry": "A1g", "kinetic_energy_and_motion": "Al 100%"}, {"frequency_cm-1": 384, "symmetry": "B2g", "kinetic_energy_and_motion": "Al 100%"}], "optical_modes_by_where_symmetry_allows_them": {"Raman": "2A1g + 2B1g + 2B2g + 2Eg", "infrared": "4A2u + 7Eu", "neither Raman nor infrared": "A1u + 2A2g + 2B1u + 3B2u"}}, "ground_state": {"method": "r²SCAN", "program": "dft", "energy_above_hull_meV_per_atom": 0, "magnetic_order": "none"}, "notes_on_the_results": {"notes": ["In r²SCAN the crystal has no gap, so any laser would be in resonance.", "A separate calculation of its harmonic spectrum, by frozen waves, found no imaginary mode at its own wavevectors."]}, "run_times": {"this_property": ["r²SCAN DFPT Γ-point phonons with their ground state (13 atoms, 500 k-points): 12 min on 16 vCPUs (AMD EPYC)."]}}